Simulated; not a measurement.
{"property": "capture of carriers at a defect's level", "host": "bixbyite Y₂O₃", "formula": "Y2O3", "space_group": "Ia-3", "defect": "a vacancy of Y", "symbol": "v_Y", "level": "(-1/-2)", "lies_on": "site 1 of Y's 2 kinds (6 O at a mean 2.28 Å in the crystal)", "method": "Every value is calculated by DFT, and not measured, in our plane-wave PAW DFT code. Each is under its method's name: the screened hybrid HSE06; DD-r²SCAN, which is r²SCAN with a share of 1/ε∞ = 0.267 of unscreened exact exchange; the middle-range hybrid HISS; or plain r²SCAN, whose gap is too narrow. The cell has 160 sites, on r²SCAN's lattice, with one mean-value k-point and smooth cutoffs centred on 510 eV (HSE06 and HISS) and 540 eV (DD-r²SCAN and r²SCAN). Each charge's start came from a search of many sites, shapes and spins in r²SCAN and HSE06, on an earlier build. HSE06 relaxed those starts. To find two states that a downhill path joins, one charge's structure is then given the other charge and relaxed. Each method relaxed both states at those spins, and followed each along the line through the minima, with closed shells kept unpolarised. Lower electronic states were searched for at both minima's structures, and not at the other points. The points take a looser SCF tolerance than the default, which moved a test's energy by under 0.2 meV. Where the carrier leaves its orbital on the defect, the difference of the two curves is extended as a straight line. Levels have Kumagai and Oba's correction (Phys. Rev. B 89, 195205), and count from that method's own band edges. The ions beyond the cell are added, as a second vibration that a point charge displaces, to the relaxation energies, Huang–Rhys factors, light, barriers and cross-sections. Cross-sections follow Alkauskas, Yan and Van de Walle (Phys. Rev. B 90, 075202), on each method's anharmonic curves. All take HSE06's electron–phonon coupling with the bands within 26 meV of the edge, uncorrected for the cell's charge, and a point charge's Sommerfeld factor at HSE06's harmonic mean mass. That analysis is by our own code. There is no spin–orbit coupling, dispersion term, vibrational entropy or narrowing of the gap by vibrations.", "lab_check": {"result": "This kind missed most of the marks that were set before it was compared with measurements. Only its levels passed. The figures are HSE06's, mostly for Si, Ge and GaN, and no gate oxide or silicon nitride was checked.", "levels": "Passed in HSE06 and DD-r²SCAN, and missed in the other two. 55 of 57 were found, and missed by 0.13 eV on average (10% of the gap), and by up to 0.67. DD-r²SCAN's missed by 0.13, HISS's by 0.18 and r²SCAN's by 0.28. Differences within a host missed by 0.14 eV, which is 90% of their mean size, though those over 0.2 eV had the right sign in 93% of pairs. The only three in oxides (Ga₂O₃ and ZnO) were all about 0.4 eV too shallow (34 to 71% of their depth). HSE06's gaps of GaN and AlN are 8% too narrow, and the other hybrids' 5 to 16% too wide. Oxides' gaps may be further off.", "relaxation_energies": "Missed. 20 were too large by 0.17 eV on average (53% of the measured mean), as an offset and not a factor, and the other hybrids' were larger still. In GaN about 0.07 eV of that comes from how the measured ones are defined. Changes within a host were good to 28%, and those over 0.1 eV had the right sign in 96% of pairs. Ten phonon energies were 37% too low, largely as they leave out the ions beyond the cell.", "light": "Missed. All 16 energies were too low, by 0.45 eV on average (17%; DD-r²SCAN's missed by 12% and HISS's by 11%) and by up to 1.3 in ZnO, though changes over 0.2 eV within a host all had the right sign. Ten widths in GaN were within 11% on average, but their order was unreliable.", "cross_sections": "Missed badly. 30 of 44 got a value. The 16 that release under three times their relaxation energy were off by a median factor of 10, and by up to 10⁵. The other 14 were off by a median factor of about 6,000, and by up to 10¹⁰ or more, nearly all too low, as were all 7 at attractive centres.", "barriers": "Missed. The cross-sections' own had a value for only 11, which missed by 0.02 eV on average, or as much as their size. Of the 16 classical barriers on the curves, 8 were under 0.1 eV, and the rest were 0.12 to 2.3 eV. So a high barrier or a small cross-section here doesn't show that the real capture is slow."}, "known_error": "A random sample, of 69 levels of 25 defects, was repeated in HSE06 in a cell about twice as large, at one k-point. In gaps over 2 eV the levels moved by 0.3% of the gap on average, the relaxation energies by 1.5% of their mean and the barriers by 5% of theirs. In narrower gaps those were 1.3%, 7% and 27%, the last mostly in a few cases. Cross-sections typically moved under twofold, but at worst by over 10⁵ (in Ge). By the later, fuller set of those repeats, about one in nine distances between the minima, and one in seven Huang–Rhys factors, moved by 10% or more. Searching 26 crossings in all coordinates changed their barriers by about 20% of their mean, and lowered 5 by over 0.1 eV. In a small cell, VASP's HSE06 repeated 172 sums of the two relaxation energies to 0.3% of their mean in the wider gaps, and to 0.5% in the narrower. In one more it ended in another electronic state, and was 55% higher. A barrier that rests on an extended curve is rough. Searching 61 defects again, with three times the random moves, found a lower state at 7 of their 183 stable charges (4%).", "definitions": "Q is the mass-weighted distance along the straight line from the higher charge's minimum (x = 0) to the lower's (x = 1). A charge's relaxation energy is its energy at the other's structure above its own minimum. Its phonon energy is from the cell's curvature along Q about that minimum, and its Huang–Rhys factor counts the phonons in its relaxation. A barrier on the curves is the least classical energy at which the two states meet, with the carrier at its band's edge. Tunnelling or a crossing off the line can make a real activation energy far lower, and a repulsive centre's field adds to it. Marcus's is (released − λ)²/4λ, for the mean relaxation energy λ, where the two are within twofold. A capture is inverted if it releases more than the final charge's relaxation energy. Light's energies are vertical ones, between the level and that band's edge. They're given where they lie in the gap and both charges keep the carrier on the defect, and don't show that it glows. A width is at half height, for a Gaussian. It takes one vibration along the line for all those in the cell, and so is narrower than they would give wherever soft and stiff ones both take part. A cross-section is for direct capture by many phonons alone, into one final structure, and is the coefficient over √(3kT/m), with the density-of-states mass. It leaves out capture through excited or hydrogen-like states, other vibrations, Auger capture and light, so a real one can be far larger. The carrier is taken to be in its band, though many oxides trap holes by themselves. A host's atom between the sites, with an empty site beside it, has sometimes just swung aside by about 1 Å, with its bonds whole. A small v is a vacancy.", "notes_with_values_in_HSE06_unless_they_name_another_method": ["In this host HSE06 traps a hole with no defect, about 0.13 eV from its band's edge. So a defect binds one only by as much as its level is deeper than that.", "Some of these results are doubtful; see the notes after them."], "band_gap_eV": {"HSE06": 5.66, "DD-r²SCAN": 6.82, "HISS": 6.42, "r²SCAN": 4.67}, "level_above_valence_band_eV": {"HSE06": -0.08, "DD-r²SCAN": -0.13, "HISS": -0.6, "r²SCAN": 0.32}, "distance_between_the_minima_u½Å": {"HSE06": 2.52, "DD-r²SCAN": 2.6, "HISS": 2.62, "r²SCAN": 1.95}, "longest_move_of_an_atom_Å": {"HSE06": 0.15, "DD-r²SCAN": 0.15, "HISS": 0.16, "r²SCAN": 0.1}, "part_of_each_relaxation_energy_from_ions_beyond_the_cell_eV": 0.29, "states": [{"charge": -1, "net_spin_μB": 0, "structure_in_HSE06": "A 6-fold site of Y is empty.", "relaxation_energy_eV": {"HSE06": 0.61, "DD-r²SCAN": 0.63, "HISS": 0.58, "r²SCAN": 0.55}, "phonon_energy_meV": {"HSE06": 22, "DD-r²SCAN": 22, "HISS": 21, "r²SCAN": 24}, "Huang_Rhys_factor": {"HSE06": 18.0, "DD-r²SCAN": 19.0, "HISS": 18.0, "r²SCAN": 14.0}}, {"charge": -2, "net_spin_μB": 1, "structure_in_HSE06": "A 6-fold site of Y is empty.", "relaxation_energy_eV": {"HSE06": 0.87, "DD-r²SCAN": 1.21, "HISS": 1.27, "r²SCAN": 0.35}, "phonon_energy_meV": {"HSE06": 33, "DD-r²SCAN": 34, "HISS": 34, "r²SCAN": 26}, "Huang_Rhys_factor": {"HSE06": 22.0, "DD-r²SCAN": 31.0, "HISS": 32.0, "r²SCAN": 6.0}}], "electron_capture": {"reaction": "v_Y(-1) + e⁻ → v_Y(-2)", "centre": "repulsive", "energy_released_eV": {"HSE06": 5.74, "DD-r²SCAN": 6.94, "HISS": 7.02, "r²SCAN": 4.35}, "barrier_rests_on_an_extended_curve_in": "r²SCAN", "barrier_on_the_curves_eV": {"HSE06": "not found, as the level stops moving", "DD-r²SCAN": "not found, as the level stops moving", "HISS": "not found, as the level stops moving", "r²SCAN": "over 2.5"}, "Marcus's_barrier_eV": {"HSE06": "over 2.5", "DD-r²SCAN": "over 2.5", "r²SCAN": "over 2.5"}, "emitted_light_eV": {"HSE06": 4.88, "DD-r²SCAN": 5.73, "HISS": 5.75, "r²SCAN": 4.0}, "its_width_at_0_K_eV": {"DD-r²SCAN": 0.57, "HISS": 0.64}, "direct_multiphonon_cross_section_at_300_K_cm²": {"r²SCAN": "under 1e-24"}, "in_HSE06": {"coupling_eV_per_u½Å": 0.0079, "coupling_taken_at": "v_Y(-1)", "Sommerfeld_factor_at_300_K": 0.015}}, "hole_capture": {"reaction": "v_Y(-2) + h⁺ → v_Y(-1)", "centre": "attractive", "energy_released_eV": {"HSE06": -0.08, "DD-r²SCAN": -0.13, "HISS": -0.6, "r²SCAN": 0.32}, "barrier_on_the_curves_eV": {"r²SCAN": 0.02}, "Marcus's_barrier_eV": {"HSE06": 0.23, "DD-r²SCAN": 0.3, "r²SCAN": 0.01}, "absorbed_light_that_frees_the_carrier_eV": {"HSE06": 0.78, "DD-r²SCAN": 1.09, "HISS": 0.67, "r²SCAN": 0.67}, "doubts_on_the_cross_section": "An attractive centre often captures much faster through its hydrogen-like states. A value over 1.5e-14 cm² passes what s-wave scattering allows at 300 K, so it only shows that the capture is very fast.", "direct_multiphonon_cross_section_at_300_K_cm²": {"HSE06": 3e-17, "DD-r²SCAN": 6.1e-18, "HISS": 1.2e-24, "r²SCAN": 1.3e-13}, "its_range_among_the_hybrids_in_decades": 7.4, "in_HSE06": {"coupling_eV_per_u½Å": 0.018, "coupling_taken_at": "v_Y(-1)", "Sommerfeld_factor_at_300_K": 40.0, "coefficient_at_300_K_cm³_per_s": 2e-10, "cross_section_cm²": {"150 K": 5.5e-20, "450 K": 2.9e-16}, "its_activation_energy_near_300_K_eV": 0.18}}, "agreement_between_methods": {"the_level_lies": {"outside the gap": "HSE06, DD-r²SCAN and HISS", "in the gap's lower half": "r²SCAN"}, "the_electron's_capture_is": {"inverted": "HSE06, DD-r²SCAN, HISS and r²SCAN"}, "the_hole's_capture_is": {"not inverted": "HSE06, DD-r²SCAN, HISS and r²SCAN"}, "range_of_λ_among_the_hybrids_as_percent_of_its_mean": 21}, "atoms_in_HSE06": {"orbital_that_takes_the_carrier": "By Löwdin's projections at x = 0.5 and one k-point, which can make like atoms differ, it has 22% on O5 (mostly p), 8% on O2 (mostly p), 8% on O3 (mostly p), 8% on O1 (mostly p), 7% on O4 (mostly p) and 7% on O6 (mostly p), and 9% on the half of the atoms that is furthest from the defect.", "bonds_and_near_distances_that_change_most_Å_from_-1_to_-2": ["Y2–O5 2.251 → 2.401", "Y3–O5 2.177 → 2.301", "Y1–O5 2.164 → 2.286", "Y3–O10 2.342 → 2.257", "Y1–O8 2.324 → 2.244", "O1–O5 4.067 → 3.988", "O2–O5 3.255 → 3.188", "O2–O4 5.207 → 5.269", "O3–Y2 2.164 → 2.106"], "shortest_distances_between_a_vacancy's_neighbours_Å": ["O–O 3.26 → 3.19 (2.93 in the perfect crystal)", "O–O 3.25 → 3.27 (2.93 in the perfect crystal)", "O–O 3.25 → 3.29 (2.93 in the perfect crystal)", "O–O 3.25 → 3.29 (2.93 in the perfect crystal)", "O–O 3.25 → 3.29 (2.93 in the perfect crystal)", "O–O 3.26 → 3.31 (2.93 in the perfect crystal)"], "columns": "atom | place at x = 0, in Å from the defect's middle | move to x = 1, in Å | moments at x = 0 and 1, in μB | Bader charges likewise", "nearest_atoms": ["O1 | -1.53 -1.26 -1.68 | -0.01 0.01 -0.02 | 0.00 0.00 | -1.31 -1.45", "O2 | -1.26 -1.68 1.53 | -0.01 -0.01 0.02 | 0.00 0.02 | -1.31 -1.44", "O3 | 1.53 1.26 1.68 | 0.02 0.01 0.03 | 0.00 0.01 | -1.31 -1.44", "O4 | 1.26 1.68 -1.53 | 0.00 0.06 0.00 | 0.00 0.00 | -1.31 -1.45", "O5 | -1.68 1.54 1.26 | 0.00 -0.08 -0.05 | 0.00 0.83 | -1.31 -0.87", "O6 | 1.68 -1.54 -1.26 | 0.03 0.00 -0.01 | 0.00 0.00 | -1.31 -1.45", "Y1 | -2.31 -0.02 2.64 | -0.02 -0.12 0.08 | 0.00 0.01 | 2.23 2.23", "Y2 | -0.02 2.64 2.31 | 0.10 0.01 0.03 | 0.00 0.01 | 2.23 2.22", "Y3 | -2.66 3.01 0.00 | -0.04 0.06 -0.06 | 0.00 0.01 | 2.23 2.22", "O7 | -1.02 1.49 3.97 | -0.04 -0.02 -0.07 | 0.00 0.04 | -1.47 -1.48", "O8 | -1.47 -1.39 4.32 | 0.00 0.00 0.05 | 0.00 0.00 | -1.47 -1.49", "O9 | -1.39 4.32 1.47 | -0.01 -0.10 0.00 | 0.00 0.04 | -1.47 -1.48", "O10 | -3.94 4.27 -1.50 | -0.01 0.01 -0.01 | 0.00 0.00 | -1.49 -1.49"]}, "curves_in_HSE06": {"columns": "x | Q in u½Å | the cell's energy in eV above its own minimum, of v_Y(-1) | of v_Y(-2). Brackets mark a point that the curve leaves out, as one charge's electrons are changing their state there or before it, and a dash one that wasn't obtained.", "points": ["-1.86 | -4.67 | 2.619 | –", "-1.45 | -3.64 | 1.421 | –", "-1.07 | -2.70 | 0.675 | (1.453)", "-0.64 | -1.60 | 0.191 | 0.835", "0.00 | 0.00 | 0.000 | 0.573", "0.25 | 0.63 | 0.022 | 0.418", "0.50 | 1.26 | 0.085 | 0.196", "0.75 | 1.89 | 0.186 | 0.050", "1.00 | 2.52 | 0.320 | 0.000", "1.42 | 3.57 | 0.618 | 0.142", "1.86 | 4.69 | (1.047) | 0.598", "2.32 | 5.85 | – | 1.397", "2.81 | 7.07 | – | 2.597"]}, "host_crystal": {"primitive_cell_Å": ["5.3045 5.3045 5.3045", "5.3045 -5.3045 -5.3045", "-5.3045 5.3045 -5.3045"], "supercell_matrix": [[-1, 1, 0], [0, -1, 1], [1, 2, 1]], "nearest_image_Å": 15, "means_over_directions_in_r²SCAN": {"optical_permittivity": 3.75, "static_permittivity": 12.8, "mean_longitudinal_optical_phonon_meV": 74}, "masses_of_one_band_and_valley_in_HSE06": {"electron": {"density_of_states": 0.52, "harmonic_mean": 0.52}, "hole": {"density_of_states": 2.9, "harmonic_mean": 2.5}}}, "notes_on_the_results": {"notes_with_values_in_HSE06_unless_they_name_another_method": ["This v_Y(-1) lies 1.83 eV above the lowest that was found at that charge, which lies on site 2 of Y's 2 kinds (6 O at a mean 2.28 Å in the crystal). The level between the two charges' lowest states, which needs a change of site, is at 1.74 eV from the valence band's edge.", "v_Y(-1) is never the lowest charge (a negative U), by at least 0.26 eV: 0 and -3 are equal at 1.79 eV from the valence band's edge, though their lowest states and its own aren't all on one kind of site.", "At its own structure v_Y(-1) has a lower electronic state than the one whose values are given: by 0.69 eV in HSE06 (net spin 2 μB), 1.20 eV in DD-r²SCAN (net spin 2 μB), 1.38 eV in HISS (net spin 2 μB) and 0.25 eV in r²SCAN (net spin 2 μB).", "At the other charge's structure v_Y(-1) has a lower electronic state than the one whose values are given: by 1.07 eV in HSE06 (net spin 2 μB), 1.64 eV in DD-r²SCAN (net spin 2 μB), 1.80 eV in HISS (net spin 0 μB) and 0.42 eV in r²SCAN (net spin 2 μB).", "v_Y(-2) is never the lowest charge (a negative U), by at least 0.21 eV: 0 and -3 are equal at 1.79 eV from the valence band's edge, though their lowest states and its own aren't all on one kind of site.", "In HSE06, DD-r²SCAN and HISS the level lies outside the gap, so one of the two charges would give up its carrier to a band.", "In HSE06, DD-r²SCAN and HISS the level stops moving along the line before it reaches the conduction band. An excited state, which an extended curve may follow, or other motions could still take it there, so this doesn't show that electrons are captured slowly.", "With no defect, this host traps two holes in HSE06 as an O–O bond, and this level is little deeper than that, if at all. "]}, "run_times": ["HSE06 relaxation and search for lower electronic states in our DFT code, 4 runs (159 atoms): 26 to 112 s each on one H100.", "HSE06 in our DFT code: both charges' relaxations, the points of both curves, and the searches for lower electronic states (159 atoms): 372 s on one H100.", "HSE06 relaxation of the perfect supercell, and band edges in the primitive cell, in our DFT code (160 atoms): 20 s on one H200.", "HSE06 electron–phonon couplings with the band edges in our DFT code (159 atoms): 142 s on one H100.", "DD-r²SCAN in our DFT code: both charges' relaxations, the points of both curves, and the searches for lower electronic states (159 atoms): 501 s on one H100.", "DD-r²SCAN relaxation of the perfect supercell, and band edges in the primitive cell, in our DFT code (160 atoms): 20 s on one H200.", "HISS in our DFT code: both charges' relaxations, the points of both curves, and the searches for lower electronic states (159 atoms): 477 s on one H100.", "HISS relaxation of the perfect supercell, and band edges in the primitive cell, in our DFT code (160 atoms): 37 s on one H200.", "r²SCAN in our DFT code: both charges' relaxations, the points of both curves, and the searches for lower electronic states (159 atoms): 2,043 s on 32 vCPUs (AMD EPYC 9755).", "r²SCAN relaxation of the perfect supercell, and band edges in the primitive cell, in our DFT code (160 atoms): 18 s on 32 vCPUs (AMD EPYC)."]}